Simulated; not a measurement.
{"formula": "Y3PdSi2", "space_group": "Pnma", "property": "magnetic ground state among collinear orders", "method": {"name": "r²SCAN", "program": "dft", "known_error": "On metals with no moment on V to Ni or in an f shell in our tests, it told rightly whether a magnet has a net moment or is an antiferromagnet in 4 of 7, gave moments to 7 of 18 that have no magnetic order, and made weak magnets' moments several times too large. Its competing phases and elements may have used any of our builds. Put on one zero, their energies agreed within 0.13 meV per atom in nine of ten, but about one magnetic run in fifty ended in another state."}, "notes": ["The moments are spins alone, and a site's is that within a sphere whose radius is about 0.4 of its atom's shortest bond.", "A label such as Y1 counts that element's sites, in the structure's order."], "caution": "Some of these results are doubtful; see the notes after them.", "structure": {"cell": {"a": 11.467, "b": 4.232, "c": 11.343}, "sites": [["Y", "4c", 0.0563, 0.25, 0.1248], ["Y", "4c", 0.2138, 0.25, 0.8053], ["Y", "4c", 0.378, 0.25, 0.0601], ["Pd", "4c", 0.1276, 0.25, 0.3696], ["Si", "4c", 0.3094, 0.25, 0.4989], ["Si", "4c", 0.4831, 0.25, 0.812]], "relaxed_in": "r²SCAN", "starting_structure": "a calculated one from the Alexandria database"}, "values": {"magnetic_order": "antiferromagnetic", "kind_of_order_is_decided_in_this_method": true, "net_moment_μB_per_formula_unit": 0.0, "site_moments_μB": {"Y1": [0.02, -0.02], "Y2": [0.09, -0.09], "Y3": [0.07, -0.07], "Pd": [0.02, -0.02], "Si1": [0.01, -0.01]}, "list_of_orders": [{"order": "the ground state's order (spins opposed in none of the Y2–Y3 pairs at 3.45 Å, all of the Y3–Y3 pairs at 3.76 Å and all of the Y2–Y2 pairs at 5.87 Å)", "energy_meV_per_magnetic_atom": -3.7}, {"order": "spins opposed in none of the Y2–Y3 pairs at 3.45 Å, none of the Y3–Y3 pairs at 3.76 Å and half of the Y2–Y2 pairs at 5.87 Å", "energy_meV_per_magnetic_atom": -3.5}, {"order": "spins opposed in none of the Y2–Y3 pairs at 3.45 Å, half of the Y3–Y3 pairs at 3.76 Å and half of the Y2–Y2 pairs at 5.87 Å", "energy_meV_per_magnetic_atom": -2.4}, {"order": "spins opposed in all of the Y2–Y3 pairs at 3.45 Å, all of the Y3–Y3 pairs at 3.76 Å and none of the Y2–Y2 pairs at 5.87 Å", "energy_meV_per_magnetic_atom": -0.5}, {"order": "parallel spins", "energy_meV_per_magnetic_atom": 0}]}, "ground_state": {"method": "r²SCAN", "program": "dft", "energy_above_hull_meV_per_atom": 5}, "notes_on_the_results": {"notes": ["By their coarse meshes of k-points, the list's energies can be several meV off.", "Spins are parallel out to 3.65 Å, and opposed in all of the Y3–Y3 pairs at 3.76 Å and in none of the Y2–Y2 pairs at 4.23 Å. Each spin is spread over several atoms or lies between them. The spin density's absolute value adds up to 0.76 μB per formula unit, and the moments within atomic spheres, without their signs, to 0.21. The state that counts as parallel spins has a net moment of 0.81 μB per formula unit. DFT often gives a metal weak moments that the real one lacks, so this one's may not be real.", "This is the lowest state found from 23 collinear starts. The list's distances and energies, per magnetic atom, are from rougher runs with fewer k-points, on the structure relaxed from parallel spins. With the full k-points, and relaxed only where that promised a gain, this state lies 2.6 meV per magnetic atom below parallel spins. Relaxing this order promised next to no gain, so its structure is the one to which the parallel start relaxed. Most of the moment lies outside the spheres of the atoms that count as magnetic, so these energies aren't couplings between those atoms' spins. The list leaves out the starts that lost their opposed spins, or that were compared only on other k-points, and some higher states. On the structure relaxed from parallel spins, this order lies 2.6 meV per magnetic atom below them with the full k-points, and 2.8 below them with a finer mesh. The atoms that count as magnetic here are 2/3 of the Y."]}}